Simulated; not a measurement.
{"formula": "Ti2GaN", "space_group": "P6_3/mmc", "property": "the thermal expansion, the Grüneisen parameter, and the volume and bulk modulus when warm", "method": {"name": "quasi-harmonic phonons, starting from the crystal as relaxed in r²SCAN", "program": "The DFT code; the learned potential PET-OMAD; the learned potential PET-MAD; the learned potential PET-OMat", "settings": {"functional": "PBEsol", "axes": false}, "run_in": "PBEsol", "by_quantity": ["bulk modulus: PBEsol, Reuss's bound at 300 K, on the crystal relaxed again in that", "Grüneisen parameter: PBEsol, quasi-harmonic to first order, at 300 K, on the crystal relaxed again in that", "heat capacity: PBEsol, quasi-harmonic to first order, at constant pressure, with the electrons' part, if any, at 300 K, on the crystal relaxed again in that", "linear thermal expansion: PBEsol, quasi-harmonic to first order, at 300 K, on the crystal relaxed again in that; a mean over directions", "mean linear thermal expansion: PBEsol, quasi-harmonic to first order, on the crystal relaxed again in that; a mean over directions"], "in_general": "Phonons at a few wavevectors are calculated with the crystal pulled and pushed, after relaxing it in the chosen functional. Grüneisen's relation gives the expansion, at the volume of 0 K. Further anharmonicity and magnetic disorder are left out. For 50 simple crystals at 300 K, PBEsol and r²SCAN were typically 5–10% off measurement, and one time in ten a quarter off (Adachi, 2009; Corruccini and Gniewek, 1961; others). The DFT code gives the forces and stresses. Our own scripts take the compliance and the phonons by finite differences, and sum over the modes. Learned potentials, on structures that they relaxed, usually guide the choice of wavevectors and swelling.", "caveats": ["Learned potentials only chose its wavevectors and screened its stability.", "This first-order formula was chosen here over the full quasi-harmonic one because it matched measured expansions better, and this crystal may have been among those compared."]}, "structure": {"cell": {"a": 2.998, "c": 13.253}, "sites": [["Ti", "4f", "1/3", "2/3", 0.5869], ["Ga", "2c", "1/3", "2/3", 0.25], ["N", "2a", 0, 0, 0]], "relaxed_in": "r²SCAN", "starting_structure": "a calculated one from the Materials Project"}, "values": {"mean_linear_thermal_expansion_at_300_K_by_PBEsol_in_10⁻⁶/K": 7.9, "mean_linear_thermal_expansion_from_300_to_1000_K_by_PBEsol_in_10⁻⁶/K": 9.2, "mean_Grüneisen_parameter_at_300_K_by_PBEsol": 1.49, "thermal_pressure_coefficient_at_300_K_by_PBEsol_in_MPa/K": 3.95, "Reuss_bulk_modulus_at_300_K_by_PBEsol_in_GPa": "164.1 (and 170.9 at 0 K without vibrations)", "heat_capacity_at_constant_pressure_at_300_K_by_PBEsol_in_J/(K·mol_of_atoms)": 20.6, "volume_at_300_K_with_vibrations_by_PBEsol_in_Å³_per_atom": "12.79 (and 12.66 without them)", "mean_linear_thermal_expansion_at_300_K_in_the_full_quasi-harmonic_approximation_by_PBEsol_in_10⁻⁶/K": 8.2, "share_of_the_positive_part_of_the_expansion_at_300_K_that_modes_with_a_negative_Grüneisen_parameter_cancel_by_PBEsol_in_%": 0}, "notes_on_the_results": {"notes": ["Thermal expansion, quasi-harmonic to first order, in the DFT code with PBEsol, after relaxing the crystal again in that method, to 12.66 Å³ per atom. The phonons are frozen waves at 4 special wavevectors, in supercells of up to 32 atoms, with the crystal pulled and pushed by up to 0.8%. The wavevectors were chosen by the learned potentials PET-OMAD and PET-MAD, which give 9.2 and 6.7 × 10⁻⁶/K for the mean coefficient, on structures that the potentials relaxed and DFT didn't. In our tests such a set typically missed a denser one's mean coefficient by 1%, and one time in ten by 4%.", "At 300 K the mean linear coefficient is 7.9 × 10⁻⁶/K. The mean coefficient is 3.6 at 100 K, 6.5 at 200 K, 8.6 at 400 K, 9.0 at 500 K, 9.4 at 700 K, 9.7 at 1000 K and 10.0 at 1300 K, and averages 9.2 from 300 to 1000 K. The modes and the stiffness are kept as at 0 K, so a real crystal's coefficient usually rises further when hot.", "At 300 K the coefficient is the mean Grüneisen parameter, 1.49, times the heat capacity, 2.66 J/(K cm³), over three times the bulk modulus, 166.8 GPa by Reuss's bound, all at the volume that zero-point motion gives at 0 K. The first two multiply to the thermal pressure coefficient, by which the pressure rises at fixed volume: 3.95 MPa/K. The full quasi-harmonic approximation, which lets the crystal soften as it swells and here, as a simplification, takes each frequency as a straight line in the strain, gives 8.2 × 10⁻⁶/K, which is no surer.", "The lowest third of the modes, at 146 cm⁻¹ on average and with 69% of their kinetic energy on Ga, have a Grüneisen parameter of 1.59, and add 3.3 × 10⁻⁶/K to the mean coefficient. For the middle third (277 cm⁻¹, 90% on Ti) those are 1.47 and 2.7, and for the highest (535 cm⁻¹, 68% on N) 1.33 and 1.7. In our test, a finer set of wavevectors typically moved such a parameter by under 0.1, but by up to 0.4, and a frequency by up to 6%. The electrons add 0.1 × 10⁻⁶/K to the mean coefficient. No mode at these wavevectors has a negative Grüneisen parameter.", "Zero-point motion changes the static crystal's volume by +0.62%, and warming to 300 K by a further +0.42%, which makes 12.79 Å³ per atom. That takes the bulk modulus from the static crystal's 170.9 GPa to 164.1. The heat capacity at 300 K is 20.4 J/(K·mol of atoms) at constant volume, and 20.6 at constant pressure. Of each, 0.3 is the electrons'.", "The calculated modes' frequencies follow, in cm⁻¹ at the volume of 0 K, with each one's Grüneisen parameter under an even pressure in brackets. At A, which stands for 6.2% of the zone: 4 × 57 (1.58), 2 × 88 (1.80), 4 × 122 (1.98), 4 × 227 (1.53), 2 × 232 (1.97), 2 × 366 (1.61), 2 × 564 (1.27), 4 × 613 (1.19). At q = (1/4, 0, 1/2), which stands for 37.5% of the zone: 2 × 95 (1.74), 2 × 115 (1.23), 2 × 158 (1.58), 2 × 184 (1.40), 2 × 215 (1.61), 2 × 253 (1.42), 2 × 255 (1.71), 2 × 287 (1.58), 2 × 354 (1.40), 2 × 559 (1.32), 2 × 604 (1.26), 2 × 615 (1.23). At L, which stands for 18.8% of the zone: 2 × 93 (1.94), 2 × 134 (1.57), 2 × 189 (1.63), 2 × 257 (1.68), 2 × 262 (1.00), 2 × 276 (1.63), 2 × 287 (1.53), 2 × 325 (1.13), 2 × 368 (1.43), 2 × 546 (1.35), 2 × 616 (1.25), 2 × 618 (1.34). At q = (1/4, 1/4, 1/2), which stands for 37.5% of the zone: 2 × 112 (1.46), 2 × 131 (1.79), 2 × 186 (1.62), 2 × 255 (1.36), 2 × 260 (1.50), 2 × 278 (1.76), 2 × 307 (1.15), 2 × 317 (1.31), 2 × 351 (1.38), 2 × 555 (1.36), 2 × 617 (1.24), 2 × 618 (1.33). Here q is in the reciprocal axes of the conventional cell.", "In DFT the crystal is stable at the wavevectors that were calculated, near the volume that zero-point motion gives it, and hasn't been tested elsewhere. The electrons are smeared by 0.25 eV, which can hide an instability that comes from states near the Fermi level. The crystal is stable throughout the zone in the learned potentials PET-OMAD, PET-MAD and PET-OMat, on structures that the potentials relaxed and DFT didn't. Left out are defects, melting and other changes of phase, and any anharmonicity beyond the modes' shift with strain."], "on_the_method": {"caveats": ["The wavevectors were chosen by the learned potentials PET-OMAD and PET-MAD, which give 9.2 and 6.7 × 10⁻⁶/K for the mean coefficient, on structures that the potentials relaxed and DFT didn't. In our tests such a set typically missed a denser one's mean coefficient by 1%, and one time in ten by 4%.", "For the middle third (277 cm⁻¹, 90% on Ti) those are 1.47 and 2.7, and for the highest (535 cm⁻¹, 68% on N) 1.33 and 1.7. In our test, a finer set of wavevectors typically moved such a parameter by under 0.1, but by up to 0.4, and a frequency by up to 6%."]}}, "run_times": {"this_calculation": ["PBEsol single point, 24 runs: from 4 s (8 atoms, 128 k-points) to 43 s (16 atoms, 154 k-points) on 4 vCPUs (AMD EPYC), summing to 8.8 min.", "PBEsol single point, 14 runs (32 atoms, 72 k-points): 19 to 39 s each on 16 vCPUs, summing to 5.7 min.", "PBEsol relaxation (8 atoms, 441 k-points, 6 steps): 8 s on 4 vCPUs (AMD EPYC).", "The learned potential PET-OMAD, relaxation, and quasi-harmonic phonons in supercells (8-atom unit cell): 56 s on 4 vCPUs (Intel Xeon).", "The learned potential PET-MAD, relaxation, and quasi-harmonic phonons in supercells (8-atom unit cell): 60 s on 4 vCPUs (Intel Xeon).", "The learned potential PET-OMat, relaxation, and quasi-harmonic phonons in supercells (8-atom unit cell): 54 s on 4 vCPUs (Intel Xeon).", "Together these used 2.3 vCPU-hours."]}}